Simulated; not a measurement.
{"series": "Core levels of the products of the adsorption of the compounds MI3 on bare Cu(111)", "what_changes": "the central atom M", "about": "These values are gathered from the members' own records, and the series may have further members that aren't given here. A pair of members is compared in the methods that have both. The methods disagree on it if two put it in opposite orders, each by more than any stated margin, and it's otherwise too close to tell if one is within that margin. Signs are counted likewise. A percentage is null where the mean size is within the margin. Agreement between methods doesn't show that they're right.", "quantities": [{"quantity": "I 3d5/2 binding energy from the Fermi level, in eV", "methods_and_checks": ["Plane-wave PAW DFT in VASP 6.6.1, as the difference of total energies with and without a core hole, corrected on a surface for the hole's periodic images. Each functional takes the same structure, which r²SCAN+rVV10 in our DFT code relaxed, mostly from a learned potential's proposal. Each element's binding energies are tied to one measured line, so the functionals' agreement on their size shows little, and it's their changes between members that test them. The runs have a frozen core, and on our test molecules r²SCAN's 2p shifts of Al, Si, P and S were on average 6 to 7% larger than all-electron PySCF's, by up to 0.6 eV, and some metals' were off by as large a share or more. A small shift whose initial- and final-state parts nearly cancel can be off by a larger one. A member with unlike atoms of an element gives the sort that its note names. Unless the quantity names an element, that atom can be of another element from one member to the next, as the one that binds comes first. Outside metals each face has its own zero, its vacuum level, so a change of binding energy between faces includes that of their potentials, and spectra wouldn't show it as it stands. Members can differ in their site and coverage, and their own records have the known errors."], "members": [{"member": "BI3", "note": "3d5/2 of I, bonded to 3 Cu of the surface; its sort is unchecked against measurements", "r²SCAN": 619.33, "RPBE": 619.41, "PBEsol": 619.39}, {"member": "GaI3", "note": "3d5/2 of I, bonded to 3 Cu of the surface; its sort is unchecked against measurements", "r²SCAN": 619.37, "RPBE": 619.45, "PBEsol": 619.43}, {"member": "InI3", "note": "3d5/2 of I, bonded to 3 Cu of the surface; its sort is unchecked against measurements", "r²SCAN": 619.41, "RPBE": 619.5, "PBEsol": 619.48}, {"member": "SbI3", "note": "3d5/2 of I, bonded to 3 Cu of the surface; its sort is unchecked against measurements", "r²SCAN": 619.35, "RPBE": 619.43, "PBEsol": 619.41}], "agreement": {"margin": 0.1, "all methods": {"on_each_member's_sign": {"agree": 4, "disagree": 0}, "on_each_pair's_order": {"agree": 0, "disagree": 0, "too_close_to_tell": 6}}, "RPBE against r²SCAN": {"on_each_member's_sign": {"agree": 4, "disagree": 0}, "on_each_pair's_order": {"agree": 0, "disagree": 0, "too_close_to_tell": 6}, "mean_difference": 0.0825, "mean_absolute_difference_as_percent_of_the_mean_size": 0.0, "mean_absolute_difference_in_changes_between_members_as_percent_of_their_mean_size": null}, "PBEsol against r²SCAN": {"on_each_member's_sign": {"agree": 4, "disagree": 0}, "on_each_pair's_order": {"agree": 0, "disagree": 0, "too_close_to_tell": 6}, "mean_difference": 0.0625, "mean_absolute_difference_as_percent_of_the_mean_size": 0.0, "mean_absolute_difference_in_changes_between_members_as_percent_of_their_mean_size": null}}}, {"quantity": "shift from the substrate's own line, of a surface atom that the species has changed, in eV", "methods_and_checks": ["Plane-wave PAW DFT in VASP 6.6.1, as the difference of total energies with and without a core hole, corrected on a surface for the hole's periodic images. Each functional takes the same structure, which r²SCAN+rVV10 in our DFT code relaxed, mostly from a learned potential's proposal. Each element's binding energies are tied to one measured line, so the functionals' agreement on their size shows little, and it's their changes between members that test them. The runs have a frozen core, and on our test molecules r²SCAN's 2p shifts of Al, Si, P and S were on average 6 to 7% larger than all-electron PySCF's, by up to 0.6 eV, and some metals' were off by as large a share or more. A small shift whose initial- and final-state parts nearly cancel can be off by a larger one. A member with unlike atoms of an element gives the sort that its note names. Unless the quantity names an element, that atom can be of another element from one member to the next, as the one that binds comes first. Outside metals each face has its own zero, its vacuum level, so a change of binding energy between faces includes that of their potentials, and spectra wouldn't show it as it stands. Members can differ in their site and coverage, and their own records have the known errors."], "members": [{"member": "BI3", "note": "2p3/2 of surface Cu bonded to 9 Cu, and to B of the species; its sort is unchecked against measurements", "r²SCAN": 0.23, "RPBE": 0.23, "PBEsol": 0.23}, {"member": "GaI3", "note": "2p3/2 of surface Cu bonded to 9 Cu, and to Ga of the species; its sort is unchecked against measurements", "r²SCAN": 0.14, "RPBE": 0.14, "PBEsol": 0.13}, {"member": "InI3", "note": "2p3/2 of surface Cu bonded to 9 Cu, and to I of the species; its sort is unchecked against measurements", "r²SCAN": -0.11, "RPBE": -0.11, "PBEsol": -0.12}, {"member": "SbI3", "note": "2p3/2 of surface Cu bonded to 9 Cu, and to Sb of the species; its sort is unchecked against measurements", "r²SCAN": 0.08, "RPBE": 0.08, "PBEsol": 0.09}], "agreement": {"margin": 0.1, "all methods": {"on_each_member's_sign": {"agree": 3, "disagree": 0, "too_close_to_tell": 1}, "on_each_pair's_order": {"agree": 4, "disagree": 0, "too_close_to_tell": 2}}, "RPBE against r²SCAN": {"on_each_member's_sign": {"agree": 3, "disagree": 0, "too_close_to_tell": 1}, "on_each_pair's_order": {"agree": 4, "disagree": 0, "too_close_to_tell": 2}, "mean_difference": 0.0, "mean_absolute_difference_as_percent_of_the_mean_size": 0.0, "mean_absolute_difference_in_changes_between_members_as_percent_of_their_mean_size": 0.0}, "PBEsol against r²SCAN": {"on_each_member's_sign": {"agree": 3, "disagree": 0, "too_close_to_tell": 1}, "on_each_pair's_order": {"agree": 4, "disagree": 0, "too_close_to_tell": 2}, "mean_difference": -0.0025, "mean_absolute_difference_as_percent_of_the_mean_size": 5.4, "mean_absolute_difference_in_changes_between_members_as_percent_of_their_mean_size": 6.5}}}, {"quantity": "shift of the named atom's line from the free molecule's, in eV", "methods_and_checks": ["Plane-wave PAW DFT in VASP 6.6.1, as the difference of total energies with and without a core hole, corrected on a surface for the hole's periodic images. Each functional takes the same structure, which r²SCAN+rVV10 in our DFT code relaxed, mostly from a learned potential's proposal. Each element's binding energies are tied to one measured line, so the functionals' agreement on their size shows little, and it's their changes between members that test them. The runs have a frozen core, and on our test molecules r²SCAN's 2p shifts of Al, Si, P and S were on average 6 to 7% larger than all-electron PySCF's, by up to 0.6 eV, and some metals' were off by as large a share or more. A small shift whose initial- and final-state parts nearly cancel can be off by a larger one. A member with unlike atoms of an element gives the sort that its note names. Unless the quantity names an element, that atom can be of another element from one member to the next, as the one that binds comes first. Outside metals each face has its own zero, its vacuum level, so a change of binding energy between faces includes that of their potentials, and spectra wouldn't show it as it stands. Members can differ in their site and coverage, and their own records have the known errors."], "members": [{"member": "GaI3", "note": "2p3/2 of Ga, bonded to 3 Cu of the surface; counted from free GaI3's Ga bonded to 3 I; its sort is unchecked against measurements", "r²SCAN": -3.75, "RPBE": -3.66, "PBEsol": -3.43}, {"member": "InI3", "note": "3d5/2 of In, bonded to 3 Cu of the surface; counted from free InI3's In bonded to 3 I; its sort is unchecked against measurements", "r²SCAN": -3.45, "RPBE": -3.42, "PBEsol": -3.23}, {"member": "SbI3", "note": "3d5/2 of Sb, bonded to 3 Cu of the surface; counted from free SbI3's Sb bonded to 3 I; its sort is unchecked against measurements", "r²SCAN": -4.79, "RPBE": -4.69, "PBEsol": -4.42}], "agreement": {"margin": 0.1, "all methods": {"on_each_member's_sign": {"agree": 3, "disagree": 0}, "on_each_pair's_order": {"agree": 3, "disagree": 0}}, "RPBE against r²SCAN": {"on_each_member's_sign": {"agree": 3, "disagree": 0}, "on_each_pair's_order": {"agree": 3, "disagree": 0}, "mean_difference": 0.0733, "mean_absolute_difference_as_percent_of_the_mean_size": 1.8, "mean_absolute_difference_in_changes_between_members_as_percent_of_their_mean_size": 5.2}, "PBEsol against r²SCAN": {"on_each_member's_sign": {"agree": 3, "disagree": 0}, "on_each_pair's_order": {"agree": 3, "disagree": 0}, "mean_difference": 0.303, "mean_absolute_difference_as_percent_of_the_mean_size": 7.6, "mean_absolute_difference_in_changes_between_members_as_percent_of_their_mean_size": 11.2}}}]}